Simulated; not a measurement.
{"formula": "Ca2Ni4RhSb3", "space_group": "P-4m2", "property": "electric field gradients and quadrupole couplings", "method": {"name": "r²SCAN", "program": "our DFT code", "known_error": "In our tests on 74 crystals, none a known magnet or with a U, 83 quadrupole couplings lay typically 10% from the measured ones, but small ones can be far off, and in four salts with nearly degenerate d orbitals Fe's Mössbauer splittings were mostly 1.6 to 3 times too large."}, "notes": ["The gradients are for atoms at rest. Vzz is the tensor's principal value of largest size. A coupling is the size of eQVzz/h, for the isotope's tabulated quadrupole moment Q (Stone, IAEA, INDC(NDS)-0833, 2021). A site's number counts its element's sites in the structure's order.", "Spin–orbit coupling is left out, which can move the gradients at and beside Sb. In our tests it moved some heavy elements' by next to nothing, and Bi's in Bi₂Se₃ by over half.", "The gradients are those of the magnetic state, whose order, uneven filling of the orbitals or slight distortion can give a site a gradient or an asymmetry that the structure's symmetry forbids. Where it makes a site's atoms differ, the largest is given. An NQR line leaves out the hyperfine field of that order, which would split it.", "The remaining notes are on the crystal's structure and ground state.", "The magnetic orders were compared without spin–orbit coupling, which is strong on Rh, and can change which is lowest."], "caution": "Some of these results are doubtful; see the notes after them.", "values": {"sites": {"Ca": {"Vzz_1e21_V_per_m2": -0.57, "asymmetry": 0.08, "isotope": "43Ca", "quadrupole_coupling_size_MHz": 0.563, "highest_NQR_line_MHz": 0.121}, "Ni1": {"Vzz_1e21_V_per_m2": 0.6, "asymmetry": 0.0, "isotope": "61Ni", "quadrupole_coupling_size_MHz": 2.37, "highest_NQR_line_MHz": 1.18}, "Ni2": {"Vzz_1e21_V_per_m2": 1.12, "asymmetry": 0.0, "isotope": "61Ni", "quadrupole_coupling_size_MHz": 4.4, "highest_NQR_line_MHz": 2.2}, "Ni3": {"Vzz_1e21_V_per_m2": 0.49, "asymmetry": 0.98, "isotope": "61Ni", "quadrupole_coupling_size_MHz": 1.93, "highest_NQR_line_MHz": 1.11}, "Rh": {"Vzz_1e21_V_per_m2": 2.0, "asymmetry": 0.0}, "Sb1": {"Vzz_1e21_V_per_m2": -4.52, "asymmetry": 0.0, "Vzz_axis": "along c", "isotope": "121Sb", "quadrupole_coupling_size_MHz": 59.3, "highest_NQR_line_MHz": 17.8}, "Sb2": {"Vzz_1e21_V_per_m2": -1.61, "asymmetry": 0.77, "Vzz_axis": "along c (towards a neighbouring Ni)", "isotope": "121Sb", "quadrupole_coupling_size_MHz": 21.2, "highest_NQR_line_MHz": 5.82}}}, "structure": {"cell": {"a": 4.211, "c": 10.403}, "sites": [["Ca", "2g", 0, 0.5, 0.2531], ["Ni", "1a", 0, 0, 0], ["Ni", "1b", 0.5, 0.5, 0], ["Ni", "2g", 0, 0.5, 0.6296], ["Rh", "1c", 0.5, 0.5, 0.5], ["Sb", "1d", 0, 0, 0.5], ["Sb", "2g", 0, 0.5, 0.8678]], "relaxed_in": "r²SCAN", "starting_structure": "a calculated one from the Alexandria database"}, "ground_state": {"method": "r²SCAN", "program": "our DFT code", "energy_above_hull_meV_per_atom": 77, "magnetic_order": "antiferromagnetic", "kind_of_order_is_decided_in_this_method": false}, "notes_on_the_results": {"notes": ["By Löwdin's projections, Sb1's p orbital along the axis of Vzz holds 1.27 electrons, and the two across it 1.22 each on average; Sb2's p orbital along the axis of Vzz holds 1.27 electrons, and the two across it 1.30 each on average. These counts move charge from anions to cations, so they compare only between sites with like neighbours, and to about 0.03 electron. In our tests an imbalance of under 0.2 electron followed the gradient poorly.", "The gradient at Ni1, Ni2 and Ni3 is less sure than the known error says. In our repeats of gradients over 0.3 × 10²¹ V/m² that passed our other checks, our DFT code's and VASP's sizes differed by over a quarter at 17 of 48 sites of Ni and 12 of 44 of Ir, against 4% of all others.", "At Ca, Ni1, Ni2, Ni3 and Rh, a coarser mesh of k-points may change the gradient by up to a quarter, or by 0.04 × 10²¹ V/m² where it is small.", "Where the asymmetry is near 1, Vzz's sign and axis say little.", "The remaining notes are on the crystal's structure and ground state.", "The magnetic order is undecided, since the lowest states are too close to rank with confidence. DFT often gives a metal weak moments that the real one lacks, so this one's may not be real."]}, "run_times": {"this_property": ["Our DFT code, r²SCAN single point with electric field gradients, 2 runs (20 atoms, spin-polarised): 2.4 min (288 k-points) and 2.8 min (484 k-points) on 16 vCPUs (Intel Xeon).", "Our DFT code, r²SCAN single point (20 atoms, 288 k-points, spin-polarised): 87 s on 16 vCPUs (AMD EPYC).", "Together these used 1.8 vCPU-hours."]}}